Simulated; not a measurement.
{"formula": "CoCr2O4", "space_group": "Fd-3m", "property": "the electronic and static permittivities, Born charges and optical vibrations at Γ", "method": {"name": "the dielectric response, starting from the crystal as relaxed in HSEsol", "program": "our DFT code", "run_in": "HSEsol", "as_run": ["Our DFT code calculated the response to a field and the vibrations at Γ by perturbation theory in HSEsol, for the relaxed crystal, in its magnetic order. The force constants come from a coarser k-mesh than usual, on which soft polar vibrations come out too soft."], "by_quantity": ["birefringence: HSEsol, of the electrons alone, at long wavelengths; in size", "refractive index: HSEsol, of the electrons alone, at long wavelengths"], "in_general": "Perturbation theory gives the electronic permittivity and, except in most magnets, the Born charges. Where it can't take the ground state's functional, another stands in. Harmonic vibrations give the ions' part. Against measurements, r²SCAN's electronic permittivity was typically 5% off (HSE06's 2%), at worst 31% high or 66% low, and the top frequency 3%. Across 120 crystals, r²SCAN's static permittivity was typically 4% off below 20, and 21% above. Our DFT code gives the electrons' response and force constants. A repeat uses VASP. Our own scripts take slopes where runs give only forces or Berry phases, impose symmetry and sum rules, find the modes, and apply Gonze and Lee's formulas."}, "caution": "Some of these results are doubtful; see the notes after them.", "structure": {"origin_choice": 2, "cell": {"a": 8.252}, "sites": [["Co", "8a", 0.125, 0.125, 0.125], ["Cr", "16d", 0.5, 0.5, 0.5], ["O", "32e", 0.262, 0.262, 0.262]], "relaxed_in": "HSEsol", "starting_structure": "a measured one from the Crystallography Open Database"}, "values": {"electronic_permittivity": 4.84, "static_permittivity": 9.8, "refractive_index": 2.201, "birefringence": 0, "lowest_optical_vibration_at_Γ_in_cm⁻¹": 204, "highest_vibration_at_Γ_without_the_longitudinal_shift_in_cm⁻¹": 713, "highest_vibration_at_Γ_with_the_longitudinal_shift_in_cm⁻¹": 729}, "notes_on_the_results": {"notes": ["Our DFT code calculated the response to a field and the vibrations at Γ by perturbation theory in HSEsol, for the relaxed crystal, in its magnetic order. The force constants come from a coarser k-mesh than usual, on which soft polar vibrations come out too soft.", "Electronic permittivity ε∞, with the ions held: 4.84. Well below the gap and above the vibrations, the mean gives a refractive index of 2.201.", "Born charges in e, as means over directions: Co +2.34, Cr +3.17 (principal values +2.69, +2.69 and +4.13), O −2.17.", "Static permittivity, with the ions free and the cell held: 9.80. Of the 4.96 that the ions add to the mean, 3.36 comes from the vibration at 495 cm⁻¹ (kinetic energy 67% O and 33% Cr), 0.74 from that at 614 cm⁻¹ (80% O and 19% Cr) and 0.59 from that at 218 cm⁻¹ (60% Co, 27% Cr and 13% O). The polar vibrations' mean frequency, weighted by what each adds and taken over inverse squares, is 408 cm⁻¹.", "Optical vibrations at Γ, without the longitudinal shift, in cm⁻¹: 204 (×3), 210 (×3), 218* (×3), 340 (×2), 408* (×3), 447 (×3), 468 (×3), 474 (×2), 495* (×3), 505 (×2), 519, 531 (×3), 614* (×3), 625 (×3), 673, 713. Those marked * are infrared-active. The lowest one's kinetic energy is 94% Co, and the highest one's 100% O. With the field that a long polar wave brings, the highest frequency in any direction is 729 cm⁻¹, and that vibration's kinetic energy is 72% O and 25% Cr."]}, "run_times": {"this_calculation": ["Our DFT code, HSEsol DFPT Γ-point phonons with their ground state (14 atoms, 3×3×3 k-mesh, spin-polarised): 3.7 min on 16 vCPUs (AMD EPYC).", "Our DFT code, HSEsol single point (14 atoms, 3×3×3 k-mesh, spin-polarised): 18 s on 16 vCPUs (AMD EPYC).", "Our DFT code, HSEsol DFPT permittivity and Born charges with their ground state (14 atoms, 3×3×3 k-mesh, spin-polarised): 43 s on 16 vCPUs (AMD EPYC).", "Together these used 76 vCPU-minutes."]}}